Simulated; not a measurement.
{"title": "Diffusion of Ni through V₂AlC, by Al vacancies", "series": ["Guests in V₂AlC, on the Al site", "Ni in conducting carbides, on a metal's site"], "method": "Plane-wave PAW DFT in our DFT code, in a neutral periodic cell of the ideal crystal, of fixed size, at 0 K, with no zero-point energy or spin–orbit coupling. The learned potential PET-OMat-S 1.0 proposed starting structures, and gives none of the values. r²SCAN relaxed them with quicker settings: a 2×2×2 k-mesh, a smearing of 0.2 eV, coarser grids, larger cores for a host's late metals, and plane waves that fade out around 390 eV. r²SCAN's energies are single points at those structures, on a 6×6×5 mesh (interpolated from a coarser one) with that cutoff at 510 eV and a search for lower electronic and magnetic states, and are extrapolated from a smearing of 0.1 eV to none. PBEsol, RPBE and optB86b-vdW gave single points on the coarse mesh, with spin only where r²SCAN has moments and with those structures stretched to each one's own lattice, and take r²SCAN's correction for the mesh. ", "search": "The potential found 12 forms and tried 51 paths between them. r²SCAN then made 15 relaxations, screened the saddles that could matter by single points, and made 7 climbing-image elastic bands, from bent starts. No saddle's vibrations were calculated. The search allows one vacancy, within 5.7 Å of the guest, and at most one host atom on a wrong site, so it leaves out clusters of vacancies. This is diffusion through the perfect lattice, while in a real film grain boundaries are often much faster.", "definitions": "The migration barrier is the highest saddle of the lowest path found on which the guest can travel without end, over the defect's lowest form. The pair has to travel as a whole, so the vacancy must also get round the guest, or leave it and come back. A binding energy is positive where the two attract. The activation energies are the highest saddle over the lone guest on its site, with and without the cost of making the vacancy, and hold at low temperature while few guests are paired. But where a vacancy costs less than the binding energy, most guests on these sites are paired in equilibrium, so the one with equilibrium vacancies counts from the pair, and equals the migration barrier. Clusters aren't allowed for. A guest that prefers another sort of site has to pay that difference too. A removed host atom joins its own pure element (body-centred cubic V; face-centred cubic Al; diamond), so energies for different sites aren't for one equilibrium. A relaxation volume is by how much the defect would swell the crystal at a fixed shape (which the bulk modulus also assumes), and directions are on the conventional cell's three axes.", "known_errors": "Against measurements, the main method's activation energies with equilibrium vacancies, taken at a pure element's chemical potential or midway between the two and not at these records' narrower limits, were 51% off on average (2.25 eV, and at worst 101% too high, for Mo in MoSi₂) for 10 cases in TiC, ZrC, NbC, NiAl, MoSi₂, TiSi₂, CoSi₂ and TiN, and 9 were too high. That misses our mark for the values. The other functionals erred alike. The cell's size and the search's limits explain a part. The rest, which wasn't tested, is probably that real samples are off stoichiometry, and diffuse by clusters of defects or along boundaries. So diffusion in a real film may be many decades faster. The barrier wasn't checked apart from the other terms. In tests, a final mesh 1.6 times as dense moved 9 barriers by 0.01 eV on average (0.4% of their size, and 0.03 eV at most), and 21 vacancies' formation energies by 0.03 eV on average (1.4% of their size, and 0.13 eV at most). Cells of twice the size moved 14 barriers by 0.09 eV on average (3.0% of their size, and 0.39 eV at most), and 12 vacancies' formation energies by 0.07 eV on average (2.3% of their size, and 0.29 eV at most). VASP in our DFT code's place moved 7 barriers by 0.01 eV on average (0.3% of their size, and 0.02 eV at most), and 4 vacancies' formation energies by 0.01 eV on average (0.3% of their size, and 0.02 eV at most). The search can miss a lower path or form. Of 53 routes that a test searched again, twice as hard and with other potentials, 4 ended with a saddle or a resting form over 0.1 eV lower, and 2 with one that much higher, by up to 23% of the barrier. Binding energies are less sure in proportion. The denser mesh moved 7 of them by 0.03 eV on average (9% of their size, and 0.06 eV at most), and the larger cells moved 10 by 0.04 eV (10%, and 0.14 eV at most).", "host": {"name": "V₂AlC", "structure": "layered MAX phase", "space_group": "P6_3/mmc (194)", "r²SCAN lattice constants, Å": [2.886, 2.886, 13.119], "r²SCAN bulk modulus, GPa": 185, "supercell": "128 sites, at least 11.54 Å from their images", "formation energy, eV per atom": {"r²SCAN": -0.62, "PBEsol": -0.58, "RPBE": -0.56, "optB86b-vdW": -0.57}}, "values": {"migration barrier, eV": {"r²SCAN": 0.88, "PBEsol": 0.87, "RPBE": 0.79, "optB86b-vdW": 0.8}, "vacancy's formation energy, eV": {"against pure Al": {"r²SCAN": 2.98, "PBEsol": 2.94, "RPBE": 2.66, "optB86b-vdW": 2.86}}, "activation energy with equilibrium vacancies, eV": {"against pure Al": {"r²SCAN": 3.98, "PBEsol": 3.92, "RPBE": 3.56, "optB86b-vdW": 3.77}}, "binding energy of the lowest pair, eV": {"r²SCAN": -0.12, "PBEsol": -0.11, "RPBE": -0.11, "optB86b-vdW": -0.11}, "activation energy at a fixed concentration of vacancies, eV": {"r²SCAN": 1.0, "PBEsol": 0.98, "RPBE": 0.9, "optB86b-vdW": 0.91}, "r²SCAN binding energy of a pair 5.0 Å apart, eV": -0.12, "the path's highest hop that moves the guest": {"in which": "the guest moves 3.2 Å", "its top over the lowest pair, eV": {"r²SCAN": 0.88, "PBEsol": 0.87, "RPBE": 0.79, "optB86b-vdW": 0.8}}, "directions": "That barrier is for travel within the (0 0 1) plane or any equivalent. No way in all three dimensions was established. A vacancy that goes further than 5.7 Å from the guest wasn't tried, and might open more directions at that barrier.", "agreement": "r²SCAN, PBEsol, RPBE and optB86b-vdW put the migration barrier from 0.79 to 0.88 eV, a spread of 10% of r²SCAN's value."}, "rates": {"about": "Each is log₁₀ of a rate in s⁻¹, as ν exp(−E/kT) with that functional's energy. ν is 2.6 THz, the frequency in a sine-shaped well of the limiting hop's r²SCAN height, length and mass. That leaves out the entropy and the number of equivalent hops, which can add two or more decades, and an error of 0.1 eV is 0.75 decades at 400 °C.", "one pair's passages over the highest saddle": {"100 °C": {"r²SCAN": 0.5, "PBEsol": 0.7, "RPBE": 1.7, "optB86b-vdW": 1.7}, "400 °C": {"r²SCAN": 5.8, "PBEsol": 5.9, "RPBE": 6.5, "optB86b-vdW": 6.5}, "800 °C": {"r²SCAN": 8.3, "PBEsol": 8.3, "RPBE": 8.7, "optB86b-vdW": 8.7}}}, "the lowest form, in r²SCAN": {"form": "The guest is on a site of Al, 0.01 Å from its centre. Empty site: Al (5.0 Å from the guest).", "guest's nearest atoms' distances, Å": {"V": [2.72, 2.72, 2.73, 2.73, 2.73, 2.73], "Al": [2.76, 2.76, 2.79, 2.79, 2.82, 2.82]}, "guest's moment, μB": 0.0, "relaxation volume, Å³": -3.0, "atoms around the guest (x y z from it, Å)": "V 1.42 0.82 2.17; V 1.42 0.82 -2.17; V -0.01 -1.65 2.17; V -1.43 0.82 -2.17; V -0.01 -1.65 -2.17; V -1.43 0.82 2.17; Al 1.39 -2.39 0.00; Al -1.37 2.39 0.00; Al -1.40 -2.41 0.00; Al -2.79 0.00 0.00; Al 2.82 0.04 0.00; Al 1.44 2.43 0.00"}, "the highest saddle, in r²SCAN": {"on a hop in which": "the guest moves 3.2 Å", "guest's nearest atoms' distances, Å": {"Al": [2.36, 2.57], "V": [2.41, 2.42, 2.94, 2.94, 2.95, 2.95]}, "guest's moment, μB": 0.33, "relaxation volume, Å³": -2.0, "atoms around the guest (x y z from it, Å)": "Al 0.00 -2.36 0.00; V 0.00 1.05 -2.17; V 0.00 1.04 2.18; Al 0.00 2.57 0.00; V 1.42 -1.44 -2.14; V -1.42 -1.44 -2.14; V 1.42 -1.44 2.15; V -1.42 -1.44 2.15; C 0.00 -0.61 -3.28; C 0.00 -0.61 3.29"}, "path": {"about": "Energies here are r²SCAN's with the quicker settings, over form A, which is the lowest with the final ones. These hops can be repeated without end, and each round advances the guest by 2.5 Å along [1 -1 0] on average.", "forms": {"A": {"energy, eV": 0.0, "form": "The guest is on a site of Al, 0.01 Å from its centre. Empty site: Al (5.0 Å from the guest)."}, "B": {"energy, eV": 0.02, "form": "The guest is on a site of Al, 0.04 Å from its centre. Empty site: Al (5.0 Å from the guest)."}, "C": {"energy, eV": 0.05, "form": "The guest is on a site of Al, 0.17 Å from its centre. Empty site: Al (3.0 Å from the guest)."}}, "hops": [{"from": "B", "to": "C", "in which": "an atom of Al moves 2.8 Å", "top, eV": 0.88}, {"from": "C", "to": "C", "in which": "an atom of Al moves 2.7 Å", "top, eV": 0.88}, {"from": "C", "to": "C", "in which": "the guest moves 3.2 Å", "top, eV": 0.88}, {"from": "C", "to": "B", "in which": "an atom of Al moves 2.8 Å", "top, eV": 0.88}]}, "run_times": ["r²SCAN relaxation of the perfect supercell, in our DFT code (128 atoms): 65 s on 16 vCPUs (AMD EPYC).", "r²SCAN single points at the full cutoff, on the fine mesh with a search for lower electronic states, and on the coarse mesh, in our DFT code, 8 runs (127 to 128 atoms): 538 to 3,734 s each on 32 vCPUs (AMD EPYC, Intel Xeon).", "single points in PBEsol, RPBE, optB86b-vdW, in our DFT code, 4 runs (127 to 128 atoms): 134 to 2,478 s each on 8 vCPUs (AMD EPYC, Intel Xeon).", "relaxations of a reference crystal or molecule in each functional, in our DFT code, 10 runs (1 to 8 atoms): 5 to 65 s each on 8 vCPUs (AMD EPYC, Intel Xeon).", "a search for forms and paths with the learned potential PET-OMat-S 1.0, which only proposes structures (127 atoms): 533 s on 8 vCPUs (AMD EPYC).", "a stretch of the search for the lowest path, which is many r²SCAN relaxations and elastic bands, in our DFT code, 2 runs (127 atoms): 2,677 to 3,946 s each on 16 vCPUs (AMD EPYC, Intel Xeon).", "single points in HSE06, in our DFT code (127 atoms): 687 s on one H100.", "a search for single sites' forms with the learned potential PET-OMat-S 1.0, which only proposes structures, 2 runs (127 to 128 atoms): 60 to 288 s each on 4 vCPUs (AMD EPYC, Intel Xeon).", "r²SCAN relaxations of one site, in our DFT code, 2 runs (127 to 128 atoms): 174 to 296 s each on 8 vCPUs (AMD EPYC, Intel Xeon)."]}